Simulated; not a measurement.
{"formula": "Rb4In2S5", "space_group": "P-1", "property": "phonon spectrum", "method": {"name": "harmonic phonons by finite displacements in r²SCAN+rVV10", "program": "The DFT code for the forces and phonopy 4.13 for the interpolation, with our own scripts for the force constants and sums", "known_error": "In our tests of r²SCAN on insulators without moments, the highest optical frequency at Γ, without any longitudinal shift, was typically 1.3% from the measured one (91 crystals) and the entropy at 298 K 1.2% (62), with nine in ten within about 6 and 4%, but one soft polar mode was 30% too low."}, "notes": ["The force constants are from frozen waves at 8 distinct wavevectors, on a superlattice that is at least 15 Å across.", "The LO–TO splitting is from Born charges and ε∞ found by perturbation theory with r²SCAN.", "The optical frequencies at Γ are without the shift of the longitudinal modes.", "The sums over the modes are given whether or not the crystal survives to each temperature, and leave out anharmonicity and thermal expansion.", "An instability between the calculated wavevectors could be missed, as could a weak one to a uniform strain.", "The Debye temperature is that of a Debye spectrum with the same mean frequency, and can lie far from the usual one, which rests on the sound waves.", "The dispersion's lines are in the reciprocal axes of the conventional cell, and run from Γ up to the wave that doubles the primitive cell. A point with * is interpolated, which is least sure for the lowest branches, and can make a real mode imaginary. At ζ = 0 the longitudinal modes have their shift for that direction.", "Wavevectors q are in the reciprocal axes of the conventional cell.", "The remaining notes are on the crystal's structure and ground state.", "The gap in r²SCAN+rVV10 is typically 20 to 30% too narrow, by our tests."], "structure": {"cell": {"a": 7.529, "b": 9.31, "c": 10.845, "alpha": 73, "beta": 70.46, "gamma": 85.87}, "sites": [["Rb", "2i", 0.0059, 0.2891, 0.4136], ["Rb", "2i", 0.0399, 0.6845, 0.0479], ["Rb", "2i", 0.27, 0.9716, 0.1616], ["Rb", "2i", 0.3813, 0.3204, 0.5887], ["In", "2i", 0.3761, 0.9078, 0.6714], ["In", "2i", 0.4698, 0.5041, 0.159], ["S", "2i", 0.2279, 0.0221, 0.8498], ["S", "2i", 0.2397, 0.6102, 0.3197], ["S", "2i", 0.2847, 0.0196, 0.4588], ["S", "2i", 0.3002, 0.6319, 0.7325], ["S", "2i", 0.3251, 0.3407, 0.0694]], "relaxed_in": "r²SCAN+rVV10", "starting_structure": "a calculated one from the Materials Project"}, "values": {"has_imaginary_modes": false, "highest_frequency_cm-1": 367, "optical_frequencies_at_gamma_cm-1": [19, 30, 35, 41, 43, 48, 52, 52, 53, 57, 57, 60, 64, 64, 65, 68, 72, 74, 76, 76, 76, 77, 82, 83, 89, 90, 91, 94, 98, 100, 100, 104, 105, 109, 114, 119, 124, 131, 135, 145, 146, 149, 158, 163, 163, 174, 176, 246, 250, 251, 266, 266, 281, 284, 300, 313, 320, 322, 326, 338, 341, 351, 356], "highest_longitudinal_frequency_at_gamma_cm-1": 367, "frequencies_at_zone_boundary_cm-1": {"q = (0, 0, 1/2)": [15, 26, 27, 31, 32, 39, 41, 45, 50, 52, 55, 56, 59, 60, 62, 63, 65, 66, 69, 70, 70, 71, 74, 75, 77, 77, 80, 83, 84, 95, 96, 96, 100, 102, 104, 107, 111, 114, 123, 125, 132, 142, 145, 145, 150, 156, 165, 171, 175, 178, 245, 250, 260, 262, 283, 285, 287, 298, 316, 317, 323, 325, 344, 350, 356, 358], "q = (0, 1/2, 0)": [17, 23, 26, 28, 34, 35, 41, 41, 46, 47, 50, 55, 58, 58, 62, 62, 65, 70, 71, 72, 73, 74, 75, 77, 80, 81, 83, 84, 87, 90, 95, 96, 97, 98, 103, 107, 113, 115, 121, 127, 131, 138, 142, 145, 151, 161, 165, 166, 171, 189, 248, 250, 263, 265, 274, 275, 284, 303, 316, 321, 326, 329, 342, 343, 354, 357], "q = (0, 1/2, 1/2)": [18, 28, 34, 36, 39, 42, 44, 48, 49, 50, 50, 53, 56, 59, 60, 63, 65, 67, 70, 70, 72, 74, 76, 76, 77, 79, 80, 84, 85, 87, 94, 97, 98, 102, 103, 105, 111, 119, 120, 125, 129, 137, 144, 145, 149, 161, 166, 166, 177, 180, 245, 250, 251, 267, 271, 282, 287, 304, 316, 322, 322, 328, 345, 345, 356, 362], "q = (1/2, 1/2, 0)": [18, 29, 32, 37, 39, 43, 45, 46, 46, 52, 52, 54, 56, 57, 57, 61, 65, 66, 67, 67, 68, 72, 74, 77, 80, 82, 83, 86, 89, 91, 95, 98, 102, 105, 106, 109, 113, 118, 124, 124, 125, 138, 144, 147, 152, 157, 163, 166, 178, 178, 244, 250, 262, 262, 269, 276, 298, 302, 316, 320, 325, 325, 344, 347, 350, 355], "q = (1/2, 0, 1/2)": [19, 24, 33, 35, 37, 37, 40, 44, 50, 52, 53, 54, 57, 59, 60, 62, 64, 66, 66, 68, 71, 73, 74, 75, 80, 81, 82, 85, 86, 89, 90, 95, 102, 105, 111, 114, 115, 121, 124, 127, 129, 143, 146, 146, 154, 158, 161, 167, 173, 174, 244, 250, 262, 262, 272, 276, 298, 300, 315, 321, 326, 329, 339, 341, 352, 355], "q = (1/2, 1/2, 1/2)": [19, 30, 31, 34, 36, 42, 45, 48, 49, 51, 51, 55, 55, 59, 62, 62, 62, 64, 67, 70, 72, 73, 74, 76, 76, 81, 82, 84, 91, 93, 96, 96, 99, 101, 107, 109, 111, 119, 120, 125, 136, 138, 144, 145, 149, 160, 164, 167, 170, 181, 244, 250, 251, 266, 271, 278, 294, 308, 315, 321, 323, 329, 339, 342, 349, 359], "q = (1/2, 0, 0)": [21, 24, 30, 33, 37, 39, 44, 47, 50, 51, 52, 56, 57, 60, 61, 62, 62, 64, 65, 67, 69, 72, 72, 76, 77, 80, 82, 86, 88, 93, 96, 99, 102, 103, 109, 109, 114, 122, 124, 125, 133, 136, 143, 144, 151, 160, 163, 170, 173, 175, 245, 250, 251, 265, 268, 282, 294, 303, 313, 322, 325, 326, 346, 348, 350, 353]}, "dispersion_cm-1": {"(ζ, 0, 0)": {"ζ = 0": [0, 0, 0, 28, 31, 35, 42, 43, 49, 52, 52, 53, 57, 57, 61, 64, 64, 67, 68, 72, 75, 76, 76, 77, 77, 82, 83, 89, 90, 91, 98, 100, 101, 102, 105, 109, 112, 117, 119, 124, 131, 135, 145, 146, 149, 158, 163, 171, 174, 177, 246, 251, 251, 266, 266, 282, 288, 303, 313, 322, 325, 326, 341, 351, 353, 356], "ζ = 1/4*": [17, 19, 22, 30, 32, 40, 42, 44, 49, 52, 52, 54, 56, 57, 60, 63, 64, 64, 67, 69, 72, 73, 75, 77, 79, 80, 84, 86, 89, 94, 98, 99, 101, 103, 107, 109, 112, 119, 121, 125, 132, 135, 143, 146, 151, 159, 163, 170, 174, 176, 245, 250, 252, 265, 267, 283, 290, 302, 313, 322, 325, 325, 343, 350, 353, 354], "ζ = 1/2": [21, 24, 30, 33, 37, 39, 44, 47, 50, 51, 52, 56, 57, 60, 61, 62, 62, 64, 65, 67, 69, 72, 72, 76, 77, 80, 82, 86, 88, 93, 96, 99, 102, 103, 109, 109, 114, 122, 124, 125, 133, 136, 143, 144, 151, 160, 163, 170, 173, 175, 245, 250, 251, 265, 268, 282, 294, 303, 313, 322, 325, 326, 346, 348, 350, 353]}, "(0, ζ, 0)": {"ζ = 0": [0, 0, 0, 19, 31, 35, 41, 43, 49, 52, 52, 53, 57, 58, 61, 64, 64, 66, 68, 72, 74, 76, 76, 76, 77, 82, 83, 90, 90, 92, 94, 98, 100, 101, 104, 105, 109, 114, 119, 124, 131, 135, 146, 149, 149, 161, 163, 168, 174, 189, 246, 251, 261, 266, 267, 282, 286, 306, 313, 322, 326, 329, 341, 345, 351, 356], "ζ = 1/4*": [14, 15, 19, 29, 31, 36, 39, 42, 46, 47, 51, 54, 55, 60, 61, 63, 64, 68, 70, 71, 74, 75, 76, 79, 79, 81, 82, 86, 91, 92, 94, 97, 98, 101, 104, 106, 112, 113, 120, 126, 130, 137, 144, 148, 150, 161, 164, 168, 172, 189, 247, 251, 262, 266, 269, 281, 284, 305, 314, 322, 326, 329, 341, 344, 353, 357], "ζ = 1/2": [17, 23, 26, 28, 34, 35, 41, 41, 46, 47, 50, 55, 58, 58, 62, 62, 65, 70, 71, 72, 73, 74, 75, 77, 80, 81, 83, 84, 87, 90, 95, 96, 97, 98, 103, 107, 113, 115, 121, 127, 131, 138, 142, 145, 151, 161, 165, 166, 171, 189, 248, 250, 263, 265, 274, 275, 284, 303, 316, 321, 326, 329, 342, 343, 354, 357]}, "(0, 0, ζ)": {"ζ = 0": [0, 0, 0, 20, 31, 35, 41, 43, 48, 52, 52, 53, 57, 57, 61, 64, 64, 65, 68, 72, 74, 76, 76, 77, 79, 83, 83, 89, 90, 93, 94, 98, 100, 101, 105, 105, 109, 115, 119, 124, 131, 138, 146, 149, 149, 158, 163, 171, 174, 178, 246, 251, 256, 266, 281, 284, 287, 300, 313, 320, 322, 326, 341, 351, 356, 358], "ζ = 1/4*": [12, 15, 21, 29, 33, 36, 42, 45, 46, 49, 49, 54, 57, 60, 61, 64, 66, 67, 69, 71, 73, 74, 76, 77, 79, 80, 83, 84, 85, 93, 95, 98, 100, 102, 103, 107, 110, 113, 122, 126, 130, 140, 144, 148, 150, 156, 164, 171, 174, 178, 246, 251, 258, 265, 282, 285, 287, 299, 314, 319, 323, 326, 343, 351, 356, 358], "ζ = 1/2": [15, 26, 27, 31, 32, 39, 41, 45, 50, 52, 55, 56, 59, 60, 62, 63, 65, 66, 69, 70, 70, 71, 74, 75, 77, 77, 80, 83, 84, 95, 96, 96, 100, 102, 104, 107, 111, 114, 123, 125, 132, 142, 145, 145, 150, 156, 165, 171, 175, 178, 245, 250, 260, 262, 283, 285, 287, 298, 316, 317, 323, 325, 344, 350, 356, 358]}}, "density_of_states": {"bin_width_cm-1": 20, "percent_of_modes": [2, 7, 13, 17, 11, 8, 6, 6, 6, 1, 0, 0, 4, 4, 3, 3, 4, 5, 0]}, "mean_frequency_cm-1": 140, "mean_frequency_by_element_cm-1": {"Rb": 70, "In": 129, "S": 201}, "debye_temperature_of_the_mean_frequency_K": 269, "widest_gap_cm-1": 55, "branch_groups": [{"branches": 50, "range_cm-1": [0, 189], "kinetic_energy_percent": {"Rb": 48, "S": 33, "In": 19}}, {"branches": 16, "range_cm-1": [244, 367], "kinetic_energy_percent": {"S": 85, "In": 15}}], "zero_point_energy_meV_per_atom": 26.1, "vibrational_free_energy_meV_per_atom": {"50 K": 24, "100 K": 17, "200 K": -10, "298 K": -48, "600 K": -209, "1000 K": -481}, "vibrational_entropy_J_per_K_mol_atoms": {"50 K": 8.5, "100 K": 18.7, "200 K": 32.8, "298 K": 42.0, "600 K": 58.9, "1000 K": 71.5}, "isochoric_heat_capacity_J_per_K_mol_atoms": {"50 K": 11.6, "100 K": 17.8, "200 K": 22.3, "298 K": 23.6, "600 K": 24.6, "1000 K": 24.8}, "isochoric_specific_heat_at_298_K_J_per_g_K": 0.355, "mean_on_site_force_constant_N_per_m": {"Rb": 29, "In": 172, "S": 96}, "rms_displacement_along_one_axis_at_298_K_Å": {"Rb": 0.196, "In": 0.129, "S": 0.155}, "rms_displacement_along_one_axis_at_0_K_Å": {"Rb": 0.06, "In": 0.043, "S": 0.063}, "rms_displacement_by_axis_at_298_K_Å": {"Rb": {"a": 0.235, "b": 0.162, "c": 0.169}, "In": {"a": 0.139, "b": 0.127, "c": 0.121}, "S": {"a": 0.172, "b": 0.147, "c": 0.149}}}, "ground_state": {"method": "r²SCAN+rVV10", "program": "dft", "energy_above_hull_meV_per_atom": 1, "magnetic_order": "none"}, "notes_on_the_results": {"notes": ["The zone's boundary is listed only where a wave doubles the cell. The softest mode there has 90% of its kinetic energy on Rb. Rb moves furthest."]}, "run_times": {"this_property": ["r²SCAN+rVV10 single point, 298 runs: from 12 s (22 atoms, 48 k-points) to 3.1 min (44 atoms, 24 k-points) on 16 vCPUs, summing to 4.1 h.", "r²SCAN DFPT permittivity and Born charges with their ground state (22 atoms, 36 k-points, further k-points of its own for the field's response): 5 s on one H100 GPU.", "phonopy, phonon spectrum and thermal properties from given force constants (22 atoms): 8 s on 4 vCPUs (AMD EPYC).", "phonopy, phonon density of states from given force constants (22 atoms): 4 s on 4 vCPUs (AMD EPYC).", "phonopy, phonon dispersion from given force constants (22 atoms): 2 s on 4 vCPUs (AMD EPYC).", "Together these used 65 vCPU-hours and 5 s of an H100."]}}